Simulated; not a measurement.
{"formula": "YbCoH4", "space_group": "Cmcm", "property": "magnetic ground state among collinear orders", "method": {"name": "r²SCAN", "program": "dft", "known_error": "On compounds of Ce, Yb and the actinides in our tests, it told rightly whether a magnet has a net moment or is an antiferromagnet in 29 of 41, and gave moments to 30 of 43 that have no magnetic order. Its competing phases and elements may have used any of our builds. Put on one zero, their energies agreed within 0.13 meV per atom in nine of ten, but about one magnetic run in fifty ended in another state."}, "notes": ["The moments are spins alone, and a site's is that within a sphere whose radius is about 0.4 of its atom's shortest bond.", "The values with spin–orbit coupling rest on a further run, with no atom moved and the spins started along c. All the others leave it out.", "The polarisation is averaged over about 0.1 eV.", "r²SCAN binds trivalent Yb too weakly, by about 0.6 eV for each Yb atom beyond its usual error, and divalent YbCl₂ by 0.4, in our tests against measurement. It also puts Yb's filled 4f levels too high, which narrows the gap of a compound of divalent Yb or closes it.", "r²SCAN can give a metal moments that are too large, or that the real one lacks, and can choose the wrong order."], "caution": "Some of these results are doubtful; see the notes after them.", "structure": {"cell": {"a": 3.54, "b": 11.654, "c": 4.761}, "sites": [["Yb", "4c", 0, 0.3659, 0.25], ["Co", "4c", 0, 0.0946, 0.25], ["H", "4a", 0, 0, 0], ["H", "4c", 0, 0.5845, 0.25], ["H", "8f", 0, 0.1904, 0.0099]], "relaxed_in": "r²SCAN", "starting_structure": "a guess, made by putting other elements into another crystal's structure, and relaxing or resizing it with learned potentials"}, "values": {"magnetic_order": "ferromagnetic", "kind_of_order_is_decided_in_this_method": true, "net_moment_μB_per_formula_unit": 1.0, "magnetisation_T": 0.24, "site_moments_μB": {"Yb": -0.32, "Co": 1.06}, "spin_polarisation_at_fermi_level_percent": 100, "whole_band_gap_of_the_insulating_spin_eV": 1.2, "with_spin_orbit": {"sizes_of_spin_moments_μB": {"Yb": 0.25, "Co": 1.07}, "net_spin_moment_μB_per_formula_unit": 1.11}, "without_it_on_the_same_k_points": {"sizes_of_spin_moments_μB": {"Yb": 0.33, "Co": 1.06}, "net_spin_moment_μB_per_formula_unit": 1.0}}, "ground_state": {"method": "r²SCAN", "program": "dft", "energy_above_hull_meV_per_atom": 0}, "notes_on_the_results": {"notes": ["By their coarse meshes of k-points, the list's energies can be several meV off.", "The opposed moments on Yb are too small to count in the order's name, and over 0.5 μB they would make it ferrimagnetic.", "This is the lowest state found from 20 collinear starts. The list's distances and energies, per Co, are from rougher runs with fewer k-points, on the structure relaxed from parallel spins. With the full k-points, and relaxed only where that promised a gain, the best other state lies 6.2 meV per Co higher. The list leaves out further states, from −2.2 up.", "It is a half-metal, with its gap in the minority spin.", "Spin–orbit coupling takes the ground state's density of states at the Fermi level from 0.63 to 0.95 per eV per atom. So large a change may come from a sharp peak, and is then unreliable."]}}